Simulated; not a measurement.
{"formula": "La2Ir3PdAl4", "space_group": "P-4m2", "property": "plasma frequency and Fermi velocity", "method": {"name": "r²SCAN", "program": "The DFT code and BoltzTraP2 26.3.1", "known_error": "In our tests on 28 metals, its plasma frequencies missed the measured ones by 13% in the median and were mostly too high, most of all in the magnets Fe and FeSn, at 1.7 and 2.6 times the measured."}, "notes": ["BoltzTraP2 interpolated the bands from 276 irreducible k-points. The sums over the Fermi surface are at 300 K, without spin–orbit coupling. The plasma frequency is Drude's, unscreened. All electrons are taken to have one mean free path λ, which isn't calculated. Correlations that make electrons heavier are left out."], "values": {"plasma_frequency_eV": 3.83, "rms_fermi_velocity_1e5_m_per_s": 4.26, "resistivity_times_mean_free_path_1e-16_ohm_m2": 15.1, "lowest_plasma_frequency_eV": 3.06, "highest_plasma_frequency_eV": 4.17, "resistivity_times_mean_free_path_along_best_axis_1e-16_ohm_m2": 12.6, "resistivity_times_mean_free_path_along_worst_axis_1e-16_ohm_m2": 25.1}, "structure": {"cell": {"a": 4.269, "c": 10.433}, "sites": [["La", "2g", 0, 0.5, 0.249], ["Ir", "1a", 0, 0, 0], ["Ir", "2g", 0, 0.5, 0.6337], ["Pd", "1b", 0.5, 0.5, 0], ["Al", "1c", 0.5, 0.5, 0.5], ["Al", "1d", 0, 0, 0.5], ["Al", "2g", 0, 0.5, 0.8778]], "relaxed_in": "r²SCAN", "starting_structure": "a calculated one from the Alexandria database"}, "ground_state": {"method": "r²SCAN", "program": "dft", "energy_above_hull_meV_per_atom": 9, "magnetic_order": "none"}, "notes_on_the_results": {"notes": ["The plasma frequency is 4.17 eV in the ab plane and 3.06 along c, with a root mean square of 3.83. On their own k-mesh, these sums have 0.59 states per eV and atom at the Fermi level.", "The resistivity times λ is 12.6 × 10⁻¹⁶ Ω m² in the ab plane and 25.1 along c, with a harmonic mean of 15.1."]}, "run_times": {"this_property": ["r²SCAN single point with band energies (10 atoms, 256 k-points, bands at 50 k-points): 23 s on 4 vCPUs (AMD EPYC).", "r²SCAN single point with band energies, 4 runs (10 atoms, 256 k-points): from 12 s (bands at 126 k-points) to 21 s (bands at 320 k-points) on 16 vCPUs (AMD EPYC), summing to 63 s.", "BoltzTraP2, band interpolation and Boltzmann transport, 3 runs (10 atoms, 10 bands): from 6 s (50 irreducible k-points) to 8 s (276 irreducible k-points) on 4 vCPUs (AMD EPYC), summing to 21 s.", "Together these used 20 vCPU-minutes."]}}